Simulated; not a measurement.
{"formula": "Si", "crystal": "Si", "space_group": "Fd-3m", "property": "how much a point defect lowers the lattice thermal conductivity", "of": {"defect": "H on Si's site", "site": "8a (0.125, 0.125, 0.125)", "charge": 1, "unpaired_electrons": 0, "guest's_distance_from_that_site_in_r²SCAN_Å": 1.05, "masses_amu": {"H": 1.0, "Si": 28.1}, "1e20_per_cm3_as_percent_of_the_atoms": 0.2}, "series": ["Defects on Si's site in Si, at a charge of +1, as scatterers of heat", "H on Si's site in Si, at each charge, as a scatterer of heat", "H on Si's site in different crystals, at a charge of +1, as a scatterer of heat"], "method": {"programs": "VASP 6.6.1 for the forces, phono3py 4.13 for three-phonon scattering and the Boltzmann equation, FourPhonon 1.3 for four-phonon scattering, and our own scripts for the sum over the three lowest branches, isotope scattering (by Tamura's formula), relaxations, force constants and T-matrix", "steps": ["The defect's spin and starting structure were taken from a separate search of ours in VASP, among several structures. By that search's energies in r²SCAN, set against HSE06's band edges, this is its stable charge for Fermi levels from 0 to 0.32 eV above the valence-band top, in a gap of 1.14 eV.", "It was relaxed in r²SCAN in supercells of 64 and 216 sites, and from r²SCAN's structure in HSE06 and in PBEsol in 64, each at that method's own lattice constants, in a uniform background charge. Since one k-point can distort a defect in the small supercell, r²SCAN relaxed it there with 4 symmetric ones, and the force that one alone then leaves was taken out of the other two methods' relaxations. Its distances and stretching constants are given for the large supercell in r²SCAN, and for the small one in the other two.", "In each of those, force constants were calculated for the guest and its first neighbours, and for any far-moved or spin-bearing atoms and their neighbours, by moves of ±0.02 Å, with symmetry used for equivalent atoms. In r²SCAN's small supercell that was done for the nearest 17 atoms, out to about the second neighbours, and every method takes the outer ones' part from there. HSE06 and PBEsol take the change from the small supercell to the large one from r²SCAN. Further out, to about 11 Å, the change in the force constants comes from the defect's strain and the pure crystal's third-order constants.", "Each phonon's rate of scattering is the T-matrix's, which holds to all orders for one defect in an endless crystal (after Mingo and others, 2010). It's averaged over the defect's orientations, multiplied by the concentration, and added to the phonon's other rates. A rate that is given for a frequency is a weighted mean over the phonons within about 12% of it, each scaled to it as the fourth power (or within about 20% and as the square, for the pure crystal's). So near a sharp resonance it can be far from the rate at that very frequency. Mass and bonds interfere, so their separate parts don't add up to the whole. A resonance here is a frequency at which one scattering channel's phase shift rises through an odd multiple of π/2, where that channel scatters as strongly as it can. It may be sharp or very broad, and is counted only if the shift goes on by at least 0.1π before it falls back. The shifts are found with the crystal's spectrum smoothed over about 0.2% of its highest frequency, so a resonance that needs a sharper feature of that spectrum, such as a flat band's edge, isn't counted. In 200 tests on coarser grids of frequencies and wavevectors, 96% gave the same result within 3%. In the others the lowest resonance moved by up to 60%, or was found on only one grid.", "The pure crystal was relaxed in each method, at 0 K and with no thermal expansion. HSE06's was relaxed in r²SCAN with the hybrid's change in the forces and stress added, as found in a supercell of 64 atoms.", "Its harmonic force constants come from moving each atom by ±0.02 Å, in r²SCAN in a supercell of 216 atoms. HSE06's and PBEsol's are those, plus the method's own difference from r²SCAN in 64 atoms. Each supercell has one k-point, away from Γ, and a cutoff of 420 eV.", "Its third- and fourth-order constants were fitted to the forces in small, randomly shaken supercells, in r²SCAN and in PBEsol. HSE06 has no fit of its own. It takes r²SCAN's, with the third order multiplied by 1.02, the ratio of the two methods' cubic forces in one shaken supercell.", "The conductivity is the lattice's alone, with three-phonon, four-phonon and natural isotope scattering, and is a mean over directions unless one is named. Relaxation times were summed over a mesh of 29,791 wavevectors, except in the three lowest branches, which our own script summed over 6,000 distinct ones that crowd towards Γ. There the three- and four-phonon rates are interpolated, with the three-phonon ones near Γ calculated on meshes two and four times as fine. For longer waves than were calculated, both are taken to fall as the square of the frequency. What the full solution of the Boltzmann equation adds to the relaxation times' result was taken from a mesh of 9,261 wavevectors, and the tunnelling between branches was added."], "known_error": "This method missed our pass mark against measurements at 300 K. For 11 impurities that give few free carriers, r²SCAN's added thermal resistivity is typically off by a factor of 1.6, either way, where the mark was 1.5. The worst three are off by 2.5 to 3, and the conductivity itself typically by 22%. Of 21 pairs of their samples that differ clearly, 15 are in the right order. A twelfth impurity gave no result. It's much worse for dopants that give free carriers. For five in Si, 3C-SiC and GaN, the measured added resistivity is typically four times r²SCAN's, and can be far more, probably because the carriers' own scattering is left out. So these values aren't those of a crystal with that many free carriers. The change in the force constants is cut off beyond the nearest atoms, in every method alike. Against r²SCAN's own forces for a frozen sound wave, on ten dopants, that put the bonds' part of the scattering off by about 10% in the middle of the acoustic band, and by a typical factor of 1.5 (2.7 at worst) at the lowest frequencies tested, either way. Against published calculations of 12 defects, r²SCAN's added resistivity is within 40% for nine. For three shallow dopants it's about two to four times smaller than theirs, which we haven't explained."}, "results": {"r²SCAN": {"mean_conductivity_at_300_K_without_free_carriers_W_per_m_K": {"pure": 159, "1e17 per cm³": 157, "1e18 per cm³": 144, "1e19 per cm³": 105, "1e20 per cm³": 43.6, "1e21 per cm³": 11.6}, "defects_per_cm3_that_lower_it_by": {"a tenth": 1.2e+18, "half": 2.6e+19}, "with_1e20_defects_per_cm3": {"fall_at_300_K_percent": 73, "added_thermal_resistivity_at_300_K_m_K_per_kW": 17, "conductivity_at_300_K_with_part_of_the_scattering_W_per_m_K": {"the change of mass alone": 126, "the change of the bonds alone": 43.9}, "other_conductivities_W_per_m_K": {"at 200 K": {"pure": 285, "with_defects": 55.6}, "at 400 K": {"pure": 110, "with_defects": 37.0}, "at 600 K": {"pure": 67.1, "with_defects": 28.6}, "with boundaries that limit free paths to 20 nm, at 300 K": {"pure": 17.9, "with_defects": 12.2}, "with boundaries that limit free paths to 100 nm, at 300 K": {"pure": 46.2, "with_defects": 20.5}, "with boundaries that limit free paths to 1000 nm, at 300 K": {"pure": 95.0, "with_defects": 27.0}}, "below_which_half_of_the_heat_is_carried_by_relaxation_times_at_300_K": {"frequency_THz": {"pure": 3.1}, "free_path_nm": {"pure": 370}}, "mean_scattering_rates_of_phonons_at_300_K_per_ns": {"1 THz": {"by_their_mass_alone": 0.023, "in_the_pure_crystal": 0.95}, "1.5 THz": {"by_their_mass_alone": 0.12, "in_the_pure_crystal": 2.5}, "2 THz": {"by_their_mass_alone": 0.38, "in_the_pure_crystal": 5.5}, "3 THz": {"in_the_pure_crystal": 14}, "4 THz": {"by_their_mass_alone": 11}, "6 THz": {"by_their_mass_alone": 55, "in_the_pure_crystal": 53}}}, "lowest_resonance": {"frequency_THz": 2.0}, "the_guest's_neighbours": [{"to": "1 Si", "distance_Å": 1.48, "stretching_constant_eV_per_Å2": 16.5}, {"to": "3 Si", "distance_Å": 2.88, "stretching_constant_eV_per_Å2": 0.2}, {"to": "3 Si", "distance_Å": 3.11, "stretching_constant_eV_per_Å2": 0.5}], "Si's_neighbours_in_the_pure_crystal": [{"to": "4 Si", "distance_Å": 2.36, "stretching_constant_eV_per_Å2": 7.8}], "principal_stiffnesses_against_moving_that_atom_alone_eV_per_Å2": {"H": [1.2, 1.2, 17.7], "Si in the pure crystal": [13.8, 13.8, 13.8]}}, "HSE06": {"no_result": "Relaxed in HSE06 with one k-point, an atom moved 0.55 Å from its place in r²SCAN. But with the effect of 4 symmetric k-points added, as found in r²SCAN, the structure that it reached lies 0.049 eV above its unrelaxed start. So that move is probably false, and no values are given."}, "PBEsol": {"mean_conductivity_at_300_K_without_free_carriers_W_per_m_K": {"pure": 127, "1e17 per cm³": 122, "1e18 per cm³": 107, "1e19 per cm³": 71.7, "1e20 per cm³": 27.2, "1e21 per cm³": 6.29}, "defects_per_cm3_that_lower_it_by": {"a tenth": 4.4e+17, "half": 1.5e+19}, "with_1e20_defects_per_cm3": {"fall_at_300_K_percent": 79, "added_thermal_resistivity_at_300_K_m_K_per_kW": 29, "conductivity_at_300_K_with_part_of_the_scattering_W_per_m_K": {"the change of mass alone": 106, "the change of the bonds alone": 28.1}, "other_conductivities_W_per_m_K": {"at 200 K": {"pure": 231, "with_defects": 32.6}, "at 400 K": {"pure": 87.3, "with_defects": 23.6}, "at 600 K": {"pure": 52.9, "with_defects": 18.7}, "with boundaries that limit free paths to 20 nm, at 300 K": {"pure": 15.3, "with_defects": 10.3}, "with boundaries that limit free paths to 100 nm, at 300 K": {"pure": 36.2, "with_defects": 16.4}, "with boundaries that limit free paths to 1000 nm, at 300 K": {"pure": 73.1, "with_defects": 20.2}}, "below_which_half_of_the_heat_is_carried_by_relaxation_times_at_300_K": {"frequency_THz": {"pure": 2.6}, "free_path_nm": {"pure": 540}}, "mean_scattering_rates_of_phonons_at_300_K_per_ns": {"1 THz": {"by_their_mass_alone": 0.029, "in_the_pure_crystal": 1.1}, "1.5 THz": {"by_their_mass_alone": 0.15, "in_the_pure_crystal": 2.8}, "2 THz": {"by_their_mass_alone": 0.48, "in_the_pure_crystal": 6.3}, "3 THz": {"by_their_mass_alone": 3.9, "in_the_pure_crystal": 21}, "4 THz": {"by_their_mass_alone": 17, "in_the_pure_crystal": 66}, "6 THz": {"by_their_mass_alone": 74}}}, "lowest_resonance": {"frequency_THz": 1.2}, "the_guest's_neighbours": [{"to": "1 Si", "distance_Å": 1.51, "stretching_constant_eV_per_Å2": 14.1}, {"to": "3 Si", "distance_Å": 2.75, "stretching_constant_eV_per_Å2": 0.0}, {"to": "3 Si", "distance_Å": 3.13, "stretching_constant_eV_per_Å2": 0.4}], "Si's_neighbours_in_the_pure_crystal": [{"to": "4 Si", "distance_Å": 2.35, "stretching_constant_eV_per_Å2": 7.7}], "principal_stiffnesses_against_moving_that_atom_alone_eV_per_Å2": {"H": [1.0, 1.0, 15.2], "Si in the pure crystal": [13.1, 13.1, 13.1]}}}, "structure": {"host": {"cell_in_Å": {"r²SCAN": {"a": 5.44}, "HSE06": {"a": 5.432}, "PBEsol": {"a": 5.436}}, "sites_in_r²SCAN": [["Si", "8a", 0.125, 0.125, 0.125]], "origin_choice": 2, "starting_structure": "a measured one from the Crystallography Open Database"}, "the_guest's_place_in_r²SCAN_as_fractions_of_the_cell": [0.237, 0.237, 0.013], "nearby_atoms_in_r²SCAN_in_Å_from_the_guest_with_x_along_a_and_y_in_the_plane_of_a_and_b": [["H", 0.0, 0.0, 0.0], ["Si", 0.85, 0.85, -0.85], ["Si", 0.64, -1.99, 1.99], ["Si", -1.99, 0.64, 1.99], ["Si", -1.99, -1.99, -0.64], ["Si", 2.16, 2.16, 0.59], ["Si", 2.16, -0.59, -2.16], ["Si", -0.59, 2.16, -2.16], ["Si", -0.59, 2.05, 3.28], ["Si", -0.59, -3.28, -2.05], ["Si", -3.28, -0.59, -2.05], ["Si", -3.28, 2.05, 0.59], ["Si", 2.05, -3.28, 0.59], ["Si", 2.05, -0.59, 3.28], ["Si", 3.46, -1.95, -0.75], ["Si", 3.46, 0.76, 1.95], ["Si", 0.75, 3.46, 1.95], ["Si", 0.75, -1.95, -3.46], ["Si", -1.95, 3.46, -0.75], ["Si", -1.95, 0.76, -3.46]]}, "notes": {"on all the methods": ["These values are for this defect alone, spread at random, with no clusters or precipitates. The higher concentrations may be far more than the crystal can dissolve.", "A charged defect comes with free carriers or with other defects that balance its charge, and their own scattering is left out, as is any heat that carriers conduct. For a shallow dopant, the free carriers can scatter more than the dopant does.", "In r²SCAN the guest has moved 1.1 Å off the site of the Si that it replaces, so it isn't a plain substitution, and is more like an interstitial beside a vacancy.", "Spin–orbit coupling is left out.", "In r²SCAN, the added resistivity at 1e20 per cm³ changes by 2.9% without the finest mesh of wavevectors, by relaxation times, and by under 0.1% if the second neighbours' own force constants come from the strain alone.", "In the small supercell, one k-point leaves a force of up to 0.18 eV/Å in r²SCAN on the structure that was relaxed with several. So the defect feels its periodic images strongly there, and the other methods' differences from r²SCAN are less sure.", "The pure crystal's own force constants and scattering rates were calculated once beforehand, in 83 core-hours, which the runs below leave out.", "VASP prints its BRMIX warning once in a charged cell's first, rough run, since that starts from neutral atoms' density. That one is harmless."], "on r²SCAN": ["The guest is held so loosely that it would move by 0.19 Å (root mean square) along its softest direction at 300 K, against 0.07 Å in the pure crystal. Harmonic force constants describe that poorly, so these values are rough.", "Left free, it lost some of the symmetry of r²SCAN's structure in the small supercell, but gained only 10 meV by that. The single k-point lacks that symmetry too and is the likely cause, so it was relaxed again with the symmetry held, and that is the structure used."], "on PBEsol": ["An atom beside the defect is held so loosely that it would move by 0.25 Å (root mean square) along its softest direction at 300 K, against 0.08 Å in the pure crystal. Harmonic force constants describe that poorly, so these values are rough.", "Its highest filled level lies only 0.27 eV below the lowest empty one of that spin. The force constants are sensitive to that gap, and phonons may also scatter by exciting the electrons, which is left out.", "Left free, it lost some of the symmetry of r²SCAN's structure in the small supercell, but gained only 8 meV by that. The single k-point lacks that symmetry too and is the likely cause, so it was relaxed again with the symmetry held, and that is the structure used."]}, "run_times": ["r²SCAN relaxation in VASP, 5 runs (64 to 216 atoms): 84 to 1,133 s each on 32 vCPUs (AMD EPYC, Intel Xeon).", "r²SCAN relaxation in VASP, 2 runs (64 atoms): 39 to 50 s each on 16 vCPUs (AMD EPYC, Intel Xeon).", "r²SCAN force constants in VASP (64 atoms): 798 s on 16 vCPUs (AMD EPYC).", "the change in the force constants, and the supercell's stability, 4 runs: 2 to 3 s each on 4 vCPUs (AMD EPYC).", "r²SCAN force constants in VASP, 3 runs (216 atoms): 746 to 908 s each on 32 vCPUs (Intel Xeon).", "the change in the force constants, matched between the supercells, 3 runs: 2 s each on 4 vCPUs (AMD EPYC, Intel Xeon).", "the T-matrix, and the Boltzmann equation in phono3py, 3 runs: 397 to 446 s each on 16 vCPUs (AMD EPYC).", "the scattering's phase shifts, for any resonances, 3 runs: 86 to 91 s each on 16 vCPUs (AMD EPYC).", "HSE06 relaxation in VASP, 3 runs (64 atoms): 122 to 1,083 s each on 16 vCPUs (AMD EPYC, Intel Xeon).", "HSE06 force constants in VASP, 3 runs (64 atoms): 484 to 2,125 s each on 16 vCPUs (AMD EPYC, Intel Xeon).", "PBEsol relaxation in VASP, 2 runs (64 atoms): 50 to 101 s each on 16 vCPUs (AMD EPYC, Intel Xeon).", "PBEsol force constants in VASP (64 atoms): 167 s on 16 vCPUs (AMD EPYC)."]}